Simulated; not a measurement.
{"formula": "Sr3Ga4Al7", "space_group": "C2/m", "property": "Bader charges", "method": {"name": "r²SCAN, with Bader's analysis of the density", "program": "our DFT code", "known_error": "In our tests on over 100 crystals, our DFT code's and VASP's mean charges of an element differed by 0.01 e in the median, and by about 0.3 e at most, in perchlorates, where our DFT code's match a calculation with all the electrons."}, "notes": ["Sites are numbered by element in the order of the structure's list, and are given only where an element's atoms differ by 0.05 e or more.", "A Bader charge is not an oxidation state: in a salt it's usually smaller, and in an alloy it also counts how the atoms share the space.", "Our own script averages the atoms' charges, and gives any maximum of the density on a bond between two like atoms of a non-metal or metalloid to those atoms.", "Electrons between the atoms, as in an electride, count as an atom's unless the density has a maximum there."], "values": {"mean_charges_e": {"Sr": 1.26, "Ga": -1.55, "Al": 0.34}, "charges_of_unlike_sites_e": {"Ga1": -1.42, "Ga2": -1.68, "Al1": 0.04, "Al2": 0.36, "Al3": 0.58, "Al4": 0.24}, "mean_basin_volumes_Å3": {"Sr": 18.5, "Ga": 28.1, "Al": 18.2}}, "structure": {"cell": {"a": 16.417, "b": 4.391, "c": 10.129, "beta": 126.06}, "sites": [["Sr", "2a", 0, 0, 0], ["Sr", "4i", 0.311, 0, 0.3086], ["Ga", "4i", 0.1339, 0, 0.8554], ["Ga", "4i", 0.342, 0, 0.7175], ["Al", "2c", 0, 0, 0.5], ["Al", "4i", 0.1505, 0, 0.4238], ["Al", "4i", 0.3314, 0, 0.9744], ["Al", "4i", 0.4968, 0, 0.7067]], "relaxed_in": "r²SCAN", "starting_structure": "a calculated one from the Alexandria database"}, "ground_state": {"method": "r²SCAN", "program": "our DFT code", "energy_above_hull_meV_per_atom": 86, "magnetic_order": "none"}, "run_times": {"this_property": ["Our DFT code, r²SCAN single point with Bader charges (14 atoms, 324 k-points): 23 s on 16 vCPUs (AMD EPYC)."]}}